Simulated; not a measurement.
{"formula": "Na(ClO2)F2", "space_group": "Cmcm", "property": "effective masses", "method": {"name": "r²SCAN without spin–orbit coupling or phonons, as the bare bands' conductivity masses, averaged over each edge's carriers at 300 K", "program": "The DFT code and BoltzTraP2 26.3.1"}, "notes": ["A carrier's mass is the harmonic mean over directions.", "The distance to the next band is the least at one k-point, among the states within 0.1 eV of the edge.", "Values are capped at 50 mₑ. A heavier mass is only rough, and the interpolation's noise can make it far too light.", "Coordinates of k are in the reciprocal axes of the conventional cell.", "The remaining notes are on the crystal's structure and ground state.", "The gap of a halide in r²SCAN is typically 25 to 35% too narrow, by our tests."], "caution": "Some of these results are doubtful; see the notes after them.", "values": {"electron_mass_mₑ": 3.5, "electron_masses_by_direction_mₑ": {"along a": 1.2, "along c": 21, "along b": "over 50"}, "electron_density_of_states_mass_mₑ": 13, "effective_density_of_conduction_states_at_300_K_per_cm3": 1.1e+21, "conduction_bottom_at": "zone-boundary point k = (0.5, 0.5, 0)", "distance_to_the_next_conduction_band_eV": 0.0, "hole_mass_mₑ": 2.8, "hole_masses_by_direction_mₑ": {"along a": 0.97, "along c": 28, "along b": "over 50"}, "hole_density_of_states_mass_mₑ": 12, "effective_density_of_valence_states_at_300_K_per_cm3": 9.9e+20, "valence_top_at": "zone-boundary point k = (0.5, 0.5, 0)", "distance_to_the_next_valence_band_eV": 0.0}, "structure": {"cell": {"a": 6.746, "b": 7.724, "c": 6.94}, "sites": [["Na", "4a", 0, 0, 0], ["Cl", "4c", 0, 0.4155, 0.25], ["O", "8f", 0, 0.314, 0.077], ["F", "8g", 0.2092, 0.9614, 0.25]], "relaxed_in": "r²SCAN", "starting_structure": "a calculated one from the Alexandria database"}, "ground_state": {"method": "r²SCAN", "program": "dft", "energy_above_hull_meV_per_atom": 39, "magnetic_order": "none"}, "notes_on_the_results": {"notes": ["Electrons, whose edge lies at the zone-boundary point k = (0.5, 0.5, 0): 1.25 mₑ along a, 20.7 along c and 76 along b, with a harmonic mean of 3.47. Their density-of-states mass, with all bands and valleys, is 12.8 mₑ. At the edge's own wavevector, the next band lies 0.08 eV higher. Among the states within 0.1 eV of the edge, that vertical distance falls to zero.", "Holes, whose edge lies at the zone-boundary point k = (0.5, 0.5, 0): 0.97 mₑ along a, 27.9 along c and 100 along b, with a harmonic mean of 2.77. Their density-of-states mass, with all bands and valleys, is 11.6 mₑ. At the edge's own wavevector, the next band lies 0.09 eV lower. Among the states within 0.1 eV of the edge, that vertical distance falls to zero."], "on_the_method": {"known_error": "We have no test on bands as narrow as its electrons', whose masses depend strongly on the functional, and whose real carriers often hop as small polarons, while in our tests the holes' masses of nine semiconductors were 13% off HSE06's."}}, "run_times": {"this_property": ["r²SCAN single point with band energies (12 atoms, 60 k-points, bands at 60 k-points): 16 s on 4 vCPUs (Intel Xeon).", "r²SCAN single point with band energies, 4 runs (12 atoms, 60 k-points): from 8 s (bands at 320 k-points) to 17 s (bands at 282 k-points) on 16 vCPUs (Intel Xeon), summing to 45 s.", "BoltzTraP2, band interpolation and Boltzmann transport (12 atoms, 4 bands, 580 irreducible k-points): 4 s on 4 vCPUs (AMD EPYC).", "Together these used 13 vCPU-minutes."]}}